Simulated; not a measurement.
{"formula": "RbKPb2Sb2", "space_group": "P3m1", "property": "electric field gradients and quadrupole couplings", "method": {"name": "r²SCAN+rVV10", "program": "dft", "known_error": "In our tests on 74 crystals, 83 quadrupole couplings of various elements lay typically 10% from the measured ones, and within 25% four times in five, though small ones can be far off."}, "notes": ["The gradients are for atoms at rest. Vzz is the tensor's principal value of largest size. A coupling is the size of eQVzz/h, for the isotope's tabulated quadrupole moment Q (Stone, IAEA, INDC(NDS)-0833, 2021). A site's number counts its element's sites in the structure's order.", "Spin–orbit coupling is left out, which can move the gradients at and beside Pb and Sb. In our tests it moved some heavy elements' by next to nothing, and Bi's in Bi₂Se₃ by over half.", "We haven't compared a gradient at Pb1 and Pb2 with measurement, so the known error doesn't cover it.", "The remaining notes are on the crystal's structure and ground state.", "The ground state's two gaps alone don't show whether spin–orbit coupling has inverted the bands.", "Without spin–orbit coupling, the gap in r²SCAN+rVV10 of a compound of Pb, Bi or Po can be far wider than the real one, as it is in PbTe and Bi₂Te₃.", "With spin–orbit coupling a gap in r²SCAN+rVV10 is usually too narrow, unless the bands are inverted, so it needn't be nearer the real one than the gap without."], "values": {"sites": {"Rb": {"Vzz_1e21_V_per_m2": -1.92, "asymmetry": 0.0, "isotope": "87Rb", "quadrupole_coupling_size_MHz": 6.18, "highest_NQR_line_MHz": 3.09}, "K": {"Vzz_1e21_V_per_m2": -0.37, "asymmetry": 0.0, "isotope": "39K", "quadrupole_coupling_size_MHz": 0.544, "highest_NQR_line_MHz": 0.272}, "Pb1": {"Vzz_1e21_V_per_m2": -19.6, "asymmetry": 0.0}, "Pb2": {"Vzz_1e21_V_per_m2": -18.9, "asymmetry": 0.0}, "Sb1": {"Vzz_1e21_V_per_m2": -13.1, "asymmetry": 0.0, "Vzz_axis": "along c", "isotope": "121Sb", "quadrupole_coupling_size_MHz": 172, "highest_NQR_line_MHz": 51.5}, "Sb2": {"Vzz_1e21_V_per_m2": -13.2, "asymmetry": 0.0, "Vzz_axis": "along c", "isotope": "121Sb", "quadrupole_coupling_size_MHz": 174, "highest_NQR_line_MHz": 52.1}}}, "structure": {"cell": {"a": 4.553, "c": 12.855}, "sites": [["Rb", "1a", 0, 0, 0], ["K", "1b", "1/3", "2/3", 0.5007], ["Pb", "1c", "2/3", "1/3", 0.2122], ["Pb", "1c", "2/3", "1/3", 0.6982], ["Sb", "1a", 0, 0, 0.3245], ["Sb", "1b", "1/3", "2/3", 0.8102]], "relaxed_in": "r²SCAN+rVV10", "starting_structure": "a calculated one from the Open Quantum Materials Database"}, "ground_state": {"method": "r²SCAN+rVV10", "program": "dft", "energy_above_hull_meV_per_atom": 1, "magnetic_order": "none"}, "notes_on_the_results": {"notes": ["By Löwdin's projections, Sb1's p orbital along the axis of Vzz holds 1.39 electrons, and the two across it 1.15 each on average; Sb2's p orbital along the axis of Vzz holds 1.40 electrons, and the two across it 1.15 each on average. These counts move charge from anions to cations, so they compare only between sites with like neighbours, and to about 0.03 electron. In our tests such counts followed large changes of a gradient, but not always those of about 10%."]}, "run_times": {"this_property": ["r²SCAN+rVV10 single point with electric field gradients (6 atoms, 192 k-points): 30 s on 4 vCPUs (Intel Xeon).", "r²SCAN+rVV10 single point (6 atoms, 192 k-points): 16 s on 4 vCPUs (Intel Xeon).", "Together these used 3.1 vCPU-minutes."]}}